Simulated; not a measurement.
{"formula": "BaAu2SiSeS3", "space_group": "P1", "property": "band gap", "method": {"name": "HSE06, without phonons or spin–orbit coupling, but for the values that name the coupling", "program": "dft", "known_error": "In our tests on 150 semiconductors to which it gave 1 to 4 eV, HSE06 missed the measured gap by 0.3 eV on average, and was up to about 1 eV too narrow in ionic ones."}, "notes": ["The change that spin–orbit coupling makes to the gap is from HSE06 made self-consistent with it.", "In our tests on 16 gaps under 4 eV, HSE06 with the coupling was 0.2 eV narrower than measured on average, and it can be 1 eV narrower in an ionic crystal.", "Coordinates of k are in the reciprocal axes of the conventional cell."], "structure": {"cell": {"a": 6.352, "b": 6.367, "c": 6.447, "alpha": 77.94, "beta": 60.27, "gamma": 61.08}, "sites": [["Ba", "1a", 0, 0, 0], ["Au", "1a", 0.4895, 0.3261, 0.6818], ["Au", "1a", 0.5009, 0.692, 0.3294], ["Si", "1a", 0.9874, 0.5014, 0.5129], ["Se", "1a", 0.3658, 0.4876, 0.1703], ["S", "1a", 0.0194, 0.5103, 0.827], ["S", "1a", 0.6451, 0.8274, 0.5206], ["S", "1a", 0.9611, 0.1812, 0.5011]], "relaxed_in": "r²SCAN+rVV10", "starting_structure": "a calculated one from the Open Quantum Materials Database"}, "values": {"band_gap_eV": 1.61, "gap_type": "indirect", "valence_top_at": "zone-boundary point k = (0, 0.5, −0.5)", "conduction_bottom_at": "Γ", "least_direct_gap_eV": 2.0, "least_direct_gap_at": "zone-boundary point k = (0, 0.5, −0.5)", "band_gap_with_spin_orbit_eV": 1.56, "least_direct_gap_with_spin_orbit_eV": 1.95}, "ground_state": {"method": "r²SCAN+rVV10", "program": "dft", "energy_above_hull_meV_per_atom": 68, "band_gap_eV": 1.09, "band_gap_with_spin_orbit_eV": 1.04, "magnetic_order": "none"}, "run_times": {"this_property": ["HSE06 single point with band energies, 2 runs (8 atoms, bands at 1 k-point): 17 s (3×3×3 k-mesh) and 58 s (5×5×5 k-mesh) on 16 vCPUs (AMD EPYC).", "HSE06+SOC single point with band energies (8 atoms, 3×3×3 k-mesh, bands at 1 k-point): 1.9 min on 16 vCPUs (AMD EPYC).", "Together these used 51 vCPU-minutes."]}}